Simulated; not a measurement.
{"formula": "C14H10ClP", "space_group": "P2_1", "property": "electric field gradients and quadrupole couplings", "method": {"name": "r²SCAN+rVV10", "program": "dft", "known_error": "In our tests on 74 crystals, 83 quadrupole couplings of various elements lay typically 10% from the measured ones, and within 25% four times in five, though small ones can be far off."}, "notes": ["The gradients are for atoms at rest. Vzz is the tensor's principal value of largest size. A coupling is the size of eQVzz/h, for the isotope's tabulated quadrupole moment Q (Stone, IAEA, INDC(NDS)-0833, 2021). A site's number counts its element's sites in the structure's order.", "Our tests had no ²H. Where water or a CH₃, NH₃ or NH₄ group turns, a measured coupling is an average, and can be far smaller.", "The remaining notes are on the crystal's structure and ground state.", "In a crystal of molecules, the gap in r²SCAN+rVV10 was typically 35 to 45% narrower than by G₀W₀ in our tests."], "caution": "Some of these results are doubtful; see the notes after them.", "values": {"sites": {"C1": {"Vzz_1e21_V_per_m2": 2.54, "asymmetry": 0.61}, "C2": {"Vzz_1e21_V_per_m2": 3.05, "asymmetry": 0.03}, "C3": {"Vzz_1e21_V_per_m2": 2.79, "asymmetry": 0.12}, "C4": {"Vzz_1e21_V_per_m2": 2.86, "asymmetry": 0.1}, "C5": {"Vzz_1e21_V_per_m2": -1.15, "asymmetry": 0.82}, "C6": {"Vzz_1e21_V_per_m2": 2.5, "asymmetry": 0.62}, "C7": {"Vzz_1e21_V_per_m2": 2.74, "asymmetry": 0.07}, "C8": {"Vzz_1e21_V_per_m2": 2.99, "asymmetry": 0.08}, "C9": {"Vzz_1e21_V_per_m2": 2.32, "asymmetry": 0.76}, "C10": {"Vzz_1e21_V_per_m2": 2.83, "asymmetry": 0.11}, "C11": {"Vzz_1e21_V_per_m2": 2.25, "asymmetry": 0.84}, "C12": {"Vzz_1e21_V_per_m2": -1.11, "asymmetry": 0.8}, "C13": {"Vzz_1e21_V_per_m2": 2.87, "asymmetry": 0.1}, "C14": {"Vzz_1e21_V_per_m2": 2.83, "asymmetry": 0.06}, "H1": {"Vzz_1e21_V_per_m2": 2.8, "asymmetry": 0.03, "isotope": "2H", "quadrupole_coupling_size_MHz": 0.193, "highest_NQR_line_MHz": 0.146}, "H2": {"Vzz_1e21_V_per_m2": 2.85, "asymmetry": 0.06, "isotope": "2H", "quadrupole_coupling_size_MHz": 0.197, "highest_NQR_line_MHz": 0.151}, "H3": {"Vzz_1e21_V_per_m2": 2.84, "asymmetry": 0.06, "isotope": "2H", "quadrupole_coupling_size_MHz": 0.197, "highest_NQR_line_MHz": 0.15}, "H4": {"Vzz_1e21_V_per_m2": 2.85, "asymmetry": 0.06, "isotope": "2H", "quadrupole_coupling_size_MHz": 0.197, "highest_NQR_line_MHz": 0.151}, "H5": {"Vzz_1e21_V_per_m2": 2.92, "asymmetry": 0.06, "isotope": "2H", "quadrupole_coupling_size_MHz": 0.202, "highest_NQR_line_MHz": 0.154}, "H6": {"Vzz_1e21_V_per_m2": 2.86, "asymmetry": 0.06, "isotope": "2H", "quadrupole_coupling_size_MHz": 0.197, "highest_NQR_line_MHz": 0.151}, "H7": {"Vzz_1e21_V_per_m2": 2.91, "asymmetry": 0.05, "isotope": "2H", "quadrupole_coupling_size_MHz": 0.201, "highest_NQR_line_MHz": 0.153}, "H8": {"Vzz_1e21_V_per_m2": 2.85, "asymmetry": 0.06, "isotope": "2H", "quadrupole_coupling_size_MHz": 0.197, "highest_NQR_line_MHz": 0.151}, "H9": {"Vzz_1e21_V_per_m2": 2.78, "asymmetry": 0.03, "isotope": "2H", "quadrupole_coupling_size_MHz": 0.192, "highest_NQR_line_MHz": 0.146}, "H10": {"Vzz_1e21_V_per_m2": 2.89, "asymmetry": 0.06, "isotope": "2H", "quadrupole_coupling_size_MHz": 0.2, "highest_NQR_line_MHz": 0.153}, "P": {"Vzz_1e21_V_per_m2": -17.1, "asymmetry": 0.77}, "Cl": {"Vzz_1e21_V_per_m2": 23.4, "asymmetry": 0.12, "Vzz_axis": "towards a neighbouring P", "isotope": "35Cl", "quadrupole_coupling_size_MHz": 46.2, "highest_NQR_line_MHz": 23.2}}}, "structure": {"cell": {"a": 8.275, "b": 5.994, "c": 11.56, "beta": 109.14}, "sites": [["C", "2a", 0.045, 0, 0.2788], ["C", "2a", 0.0703, 0.8402, 0.6052], ["C", "2a", 0.0957, 0.3504, 0.3903], ["C", "2a", 0.1193, 0.4885, 0.7149], ["C", "2a", 0.1424, 0.8296, 0.2306], ["C", "2a", 0.1516, 0.1824, 0.33], ["C", "2a", 0.1703, 0.8744, 0.014], ["C", "2a", 0.1768, 0.6617, 0.6581], ["C", "2a", 0.2033, 0.9369, 0.1346], ["C", "2a", 0.2462, 0.9971, 0.9424], ["C", "2a", 0.3084, 0.1203, 0.1841], ["C", "2a", 0.3265, 0.1487, 0.3176], ["C", "2a", 0.351, 0.1783, 0.9914], ["C", "2a", 0.3821, 0.2427, 0.1131], ["H", "2a", 0.0823, 0.6668, 0.2088], ["H", "2a", 0.0896, 0.7316, 0.9761], ["H", "2a", 0.116, 0.9711, 0.5589], ["H", "2a", 0.1799, 0.486, 0.4347], ["H", "2a", 0.2008, 0.3471, 0.7526], ["H", "2a", 0.2245, 0.9468, 0.8484], ["H", "2a", 0.3054, 0.6553, 0.6533], ["H", "2a", 0.4123, 0.27, 0.9363], ["H", "2a", 0.4256, 0.2615, 0.3713], ["H", "2a", 0.4637, 0.3843, 0.1506], ["P", "2a", 0.3341, 0.8525, 0.3759], ["Cl", "2a", 0.4628, 0.2047, 0.6682]], "relaxed_in": "r²SCAN+rVV10", "starting_structure": "a measured one from the Crystallography Open Database"}, "ground_state": {"method": "r²SCAN+rVV10", "program": "dft", "energy_above_hull_meV_per_atom": 185, "magnetic_order": "none"}, "notes_on_the_results": {"notes": ["Among the atoms of Cl, Vzz lies along 2 different directions.", "By Löwdin's projections, Cl's p orbital along the axis of Vzz holds 1.48 electrons, and the two across it 1.93 each on average. These counts move charge from anions to cations, so they compare only between sites with like neighbours, and to about 0.03 electron. In our tests such counts followed large changes of a gradient, but not always those of about 10%.", "Where the asymmetry is near 1, Vzz's sign and axis say little."]}, "run_times": {"this_property": ["r²SCAN+rVV10 single point with electric field gradients (52 atoms, 80 k-points): 31 s on 16 vCPUs (Intel Xeon).", "r²SCAN+rVV10 single point (52 atoms, 80 k-points): 33 s on 16 vCPUs (Intel Xeon).", "Together these used 17 vCPU-minutes."]}}